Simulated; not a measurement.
{"formula": "FeTe3O7Cl", "space_group": "P2_1/c", "property": "band gap", "method": {"name": "HSE06, without phonons or spin–orbit coupling, but for the values that name the coupling", "program": "dft", "known_error": "In our tests on 44 magnetic insulators of 3d metals, HSE06 missed the measured gap, mostly an edge of absorption, by 0.7 eV on average, and was usually too wide."}, "notes": ["Excitations within a partly filled d shell can absorb light far below this gap.", "That is with the moments along c, and is only an estimate, since a magnet's band edges may be other states in the two methods.", "Coordinates of k are in the reciprocal axes of the conventional cell.", "The remaining notes are on the crystal's structure and ground state.", "r²SCAN+U+rVV10 can choose the wrong magnetic order, or give one to a crystal that really has none."], "structure": {"cell": {"a": 10.734, "b": 7.35, "c": 10.841, "beta": 110.93}, "sites": [["Fe", "4e", 0.1182, 0.13, 0.0902], ["Te", "4e", 0.1019, 0.0059, 0.767], ["Te", "4e", 0.2441, 0.0258, 0.4362], ["Te", "4e", 0.3839, 0.602, 0.5836], ["Cl", "4e", 0.4924, 0.2164, 0.6212], ["O", "4e", 0.0426, 0.0051, 0.9126], ["O", "4e", 0.0913, 0.6096, 0.8348], ["O", "4e", 0.1352, 0.2404, 0.2651], ["O", "4e", 0.1509, 0.1404, 0.5316], ["O", "4e", 0.2748, 0.5016, 0.6673], ["O", "4e", 0.2895, 0.5074, 0.412], ["O", "4e", 0.2906, 0.6703, 0.0678]], "relaxed_in": "r²SCAN+U+rVV10 (U = 2.5 eV on Fe)", "starting_structure": "a calculated one from the Materials Project"}, "values": {"band_gap_eV": 3.36, "gap_type": "direct", "valence_top_at": "zone-boundary point k = (0.5, 0, 0)", "conduction_bottom_at": "zone-boundary point k = (0.5, 0, 0)", "least_direct_gap_eV": 3.36, "band_gap_with_spin_orbit_eV": 3.34, "sizes_of_the_largest_moments_within_atomic_spheres_μB": {"Fe": 3.88, "O": 0.16}}, "ground_state": {"method": "r²SCAN+U+rVV10", "program": "dft", "energy_above_hull_meV_per_atom": 10, "band_gap_eV": 2.55, "band_gap_with_spin_orbit_eV": 2.53, "magnetic_order": "antiferromagnetic"}, "notes_on_the_results": {"notes": ["The conduction bands are as low at Γ, to within 0.01 eV.", "The gap with spin–orbit coupling is HSE06's, less the 0.02 eV that the coupling takes from the gap in r²SCAN+U+rVV10 on this structure."]}, "run_times": {"this_property": ["HSE06 single point with band energies (48 atoms, 12 k-points, bands at 9 k-points, spin-polarised): 3.1 min on 32 vCPUs (AMD EPYC)."]}}